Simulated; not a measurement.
{"formula": "Cs2Ag2PdBr6", "space_group": "C2/m", "property": "Bader charges", "method": {"name": "r²SCAN+rVV10, with Bader's analysis of the density", "program": "our DFT code", "known_error": "In our tests on over 100 crystals, our DFT code's and VASP's mean charges of an element differed by 0.01 e in the median, and by about 0.3 e at most, in perchlorates, where our DFT code's match a calculation with all the electrons."}, "notes": ["Sites are numbered by element in the order of the structure's list, and are given only where an element's atoms differ by 0.05 e or more.", "A Bader charge is not an oxidation state: in a salt it's usually smaller, and in an alloy it also counts how the atoms share the space.", "Our own script averages the atoms' charges, and gives any maximum of the density on a bond between two like atoms of a non-metal or metalloid to those atoms.", "The remaining notes are on the crystal's structure and ground state.", "r²SCAN+rVV10 puts Cu's and Ag's filled d levels too high, so such a compound's gap is typically 1 to 2 eV too narrow, and can close."], "values": {"mean_charges_e": {"Cs": 0.85, "Ag": 0.45, "Pd": 0.4, "Br": -0.5}, "charges_of_unlike_sites_e": {"Br1": -0.65, "Br2": -0.42}, "mean_basin_volumes_Å3": {"Cs": 38.0, "Ag": 21.4, "Pd": 20.7, "Br": 35.0}}, "structure": {"cell": {"a": 15.837, "b": 7.481, "c": 5.949, "beta": 97.45}, "sites": [["Cs", "4i", 0.1932, 0, 0.7413], ["Ag", "4i", 0.4736, 0, 0.2444], ["Pd", "2a", 0, 0, 0], ["Br", "4i", 0.315, 0, 0.2838], ["Br", "8j", 0.0816, 0.2279, 0.2305]], "relaxed_in": "r²SCAN+rVV10", "starting_structure": "a calculated one from the Alexandria database"}, "ground_state": {"method": "r²SCAN+rVV10", "program": "our DFT code", "energy_above_hull_meV_per_atom": 22, "magnetic_order": "none"}, "run_times": {"this_property": ["Our DFT code, r²SCAN+rVV10 single point with Bader charges (11 atoms, 120 k-points): 17 s on 16 vCPUs (Intel Xeon)."]}}